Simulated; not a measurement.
{"formula": "Ti4CuO2", "space_group": "Cmcm", "property": "plasma frequency and Fermi velocity", "method": {"name": "r²SCAN", "program": "The DFT code and BoltzTraP2 26.3.1", "known_error": "In our tests on 28 metals, its plasma frequencies missed the measured ones by 13% in the median and were mostly too high, most of all in the magnets Fe and FeSn, at 1.7 and 2.6 times the measured."}, "notes": ["BoltzTraP2 interpolated the bands from 220 irreducible k-points. The sums over the Fermi surface are at 300 K, without spin–orbit coupling. The plasma frequency is Drude's, unscreened. All electrons are taken to have one mean free path λ, which isn't calculated. Correlations that make electrons heavier are left out.", "The remaining notes are on the crystal's structure and ground state.", "r²SCAN binds monovalent Cu in oxides too weakly against divalent Cu and the metal, by about 0.1 eV for each Cu atom in our test against measurement. So it makes Cu₂O unstable against CuO and Cu, though the real one is stable."], "values": {"plasma_frequency_eV": 2.96, "rms_fermi_velocity_1e5_m_per_s": 2.69, "resistivity_times_mean_free_path_1e-16_ohm_m2": 16.0, "lowest_plasma_frequency_eV": 2.62, "highest_plasma_frequency_eV": 3.39, "resistivity_times_mean_free_path_along_best_axis_1e-16_ohm_m2": 12.6, "resistivity_times_mean_free_path_along_worst_axis_1e-16_ohm_m2": 18.6}, "structure": {"cell": {"a": 3.124, "b": 10.209, "c": 10.506}, "sites": [["Ti", "4a", 0, 0, 0], ["Ti", "4c", 0, 0.4233, 0.25], ["Ti", "8f", 0, 0.2602, 0.606], ["Cu", "4c", 0, 0.1136, 0.25], ["O", "8f", 0, 0.3718, 0.0617]], "relaxed_in": "r²SCAN", "starting_structure": "a calculated one from the Alexandria database"}, "ground_state": {"method": "r²SCAN", "program": "dft", "energy_above_hull_meV_per_atom": 50, "magnetic_order": "none"}, "notes_on_the_results": {"notes": ["The plasma frequency is 3.39 eV along a, 2.81 along c and 2.62 along b, with a root mean square of 2.96. On their own k-mesh, these sums have 0.56 states per eV and atom at the Fermi level.", "The resistivity times λ is 12.6 × 10⁻¹⁶ Ω m² along a, 18.5 along c and 18.6 along b, with a harmonic mean of 16.0."]}, "run_times": {"this_property": ["r²SCAN single point with band energies, 3 runs (14 atoms, 324 k-points): from 11 s (bands at 96 k-points) to 21 s (bands at 320 k-points) on 16 vCPUs (AMD EPYC), summing to 45 s.", "BoltzTraP2, band interpolation and Boltzmann transport, 2 runs (14 atoms, 9 bands): 3 s (220 irreducible k-points) and 4 s (96 irreducible k-points) on 4 vCPUs (AMD EPYC).", "Together these used 12 vCPU-minutes."]}}